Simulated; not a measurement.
{"material": "amorphous SiO₂/largely crystalline HfO₂ with an oxide layer of 50% Tc and 50% Y, at 3.6×10¹⁴ cations/cm²", "family": "thinner and thicker dipole layers between amorphous silica and largely crystalline hafnia", "design": {"dopant": "Tc", "codopant": "Y", "share": 50, "cations": 4}, "added_cations_1e14_per_cm2": {"Tc": 1.81, "Y": 1.81}, "method": "Learned potentials made this structure. NEP89 quenched the two films, and PET-MAD relaxed them, and then, with every mass set to 25 u, melted the middle of the stack at 5000 K, held it at 3200 K for 4.5 ps, cooled it to 1400 K in 9 ps and then to 100 K, and relaxed it. r²SCAN at 500 eV (PAW, Γ point, dipole correction) then relaxed it for up to 12 steps, towards 0.12 eV/Å. Atoms tagged 0 stayed where the potentials put them, and those tagged 2 moved as one body. The undoped stacks' and crystalline oxides' values were calculated beforehand in the DFT code, with the same PAW files. A threshold shift is the vacuum step of a blank, which is the same stack with a layer of HfO₂, less this stack's. In trials with Tc alone, at eight cations a cell, no chain of bonds joined the silica to the hafnia in 8 of 11 cells. The shift of such a cell is that of two separate faces with the oxide between them, and not of a bonded gate stack. The blank's layer has as many cations as this one. What HSE06 adds to the blank is taken from a blank with eight. No cell was tested for whether bonds still join the silica to the hafnia.", "check_against_measurements": "At this dose the method failed its check. With La, Al and Y, mean shifts from the blank were 0.165 V off, where predicting no shift gives 0.166, though the three came out in the measured order. From the stack with no layer, which wasn't the check's zero, they were 0.05 V off. The measured values were interpolated or scaled from other doses, and the other elements and quantities are unchecked at this one. No measured shift was compared for Tc. Measured with Y alone, in other stacks: −0.14 V for 0.1 nm of its oxide, and −0.22 V for 0.7 nm (Zheng et al., IEEE Transactions on Electron Devices, 2022).", "limits": "There is no silicon channel, gate metal or fixed charge, and the layer was put at the interface by hand. The potentials have no explicit long-range electrostatics. PET-MAD's energies favour large dipoles more than r²SCAN's do, so it probably exaggerates differences between layers. The slab's free faces can set its gap. The melt's height is fixed by an assumed volume for each oxide, which the added thickness mostly repeats.", "note": "This is one small glass. Its step scatters from glass to glass by 0.6 to 1.2 V, depending on the layer, so only the mean of many is a prediction. A state's shares are as the DFT code divides it among the atoms, and another division would give other shares.", "zero_of_the_shifts": "The blank only adds HfO₂ to HfO₂, which should shift nothing, yet its vacuum step lies 0.21 ± 0.05 V from that of the stack with no layer, for an unknown cause. So the zero of these shifts is unsure by about that much, and those from the blank were mostly more negative than the measured ones.", "threshold_shift_of_all_cells_V": {"mean": -0.266, "standard_error": 0.083, "cells": 114, "mean_from_the_stack_with_no_layer": -0.044}, "r2SCAN": {"vacuum_step_hafnia_less_silica_eV": -0.572, "slab_gap_eV": 1.075, "highest_filled_state_shares": {"O": 0.95, "Si": 0.0, "Hf": 0.05, "Tc": 0.0, "Y": 0.0}, "lowest_empty_state_shares": {"O": 0.49, "Si": 0.01, "Hf": 0.01, "Tc": 0.49, "Y": 0.0}, "threshold_shift_V": -0.783, "largest_force_left_eV_per_angstrom": 0.263, "dopants": {"Tc": {"effective_coordination_number": 3.86, "oxygen_bond_angstrom": 1.712, "share_of_its_oxygens_on_Si": 0.25, "share_of_its_oxygens_on_Hf": 0.12}, "Y": {"effective_coordination_number": 4.22, "oxygen_bond_angstrom": 2.216, "share_of_its_oxygens_on_Si": 0.44, "share_of_its_oxygens_on_Hf": 0.44}}, "Si_O_Si_bridges": 44, "oxygens_on_one_Si": 8, "O_O_bonds": 0}, "structure_from_the_learned_potentials": {"cell_angstrom": [10.5, 10.5, 29.0], "elements": "O O O O O O Si Si O Si Si O Si Si O O O Si O O O O O Si O Si O O O O O O Si O O Si Si Si O Si O O O O Si O O O Si O O Si Si Si O Si O O O Si O Si O O O Si O O O Si O O O Hf O Hf O O Hf O O O O O Hf Hf O O O O O O Hf O Hf O O O O Hf O O O O O O Hf Hf Hf Hf O O Hf O O O Hf Hf O O O Hf O O O Hf Hf Hf O Hf O O O Hf Hf O O Hf O O O O O Hf Tc O O O O O O O Y O Tc O O Y", "tags": "01001011010111000000111110000110010111011001010100001110001000111111111121122112221212221211211211112221111212112222212221212222212112111211211111111111111111", "positions_angstrom": [[6.141, 8.973, 7.545], [9.011, 6.97, 11.116], [9.391, 1.949, 9.305], [10.166, 5.298, 6.499], [0.892, 7.691, 10.068], [6.963, 2.756, 8.658], [8.329, 3.202, 9.431], [9.044, 9.377, 15.294], [1.742, 6.793, 5.727], [4.135, 8.712, 10.705], [8.683, 5.002, 7.105], [9.099, 0.305, 11.411], [8.548, 3.697, 12.488], [2.694, 0.556, 12.077], [5.403, 3.307, 6.7], [3.148, 7.397, 7.904], [1.824, 9.548, 8.228], [3.17, 6.574, 6.499], [3.683, 3.306, 8.678], [4.172, 9.455, 9.294], [5.498, 9.054, 11.496], [8.124, 2.705, 13.632], [7.15, 7.67, 12.882], [3.313, 3.295, 10.31], [4.132, 7.072, 10.481], [0.199, 6.823, 6.249], [8.494, 9.266, 6.821], [4.538, 7.1, 5.771], [6.724, 8.22, 5.25], [3.214, 1.806, 11.051], [10.183, 3.732, 12.275], [7.877, 6.436, 6.884], [0.592, 8.653, 8.815], [1.861, 3.993, 10.696], [10.077, 9.801, 9.298], [9.045, 0.413, 9.791], [0.059, 7.385, 11.417], [5.79, 8.515, 12.976], [7.638, 0.006, 9.059], [7.681, 6.486, 11.906], [2.952, 9.53, 11.49], [3.407, 5.007, 6.751], [8.854, 4.558, 8.678], [0.822, 6.106, 12.067], [5.357, 8.448, 6.188], [8.066, 5.236, 12.885], [4.016, 9.436, 6.53], [3.485, 0.648, 13.487], [8.147, 7.855, 6.039], [7.968, 3.675, 6.42], [6.979, 1.038, 6.712], [7.304, 10.127, 7.533], [4.5, 0.194, 14.721], [5.082, 5.746, 10.184], [5.636, 9.658, 14.057], [4.506, 4.257, 7.666], [0.11, 7.644, 7.651], [5.345, 5.358, 8.58], [4.604, 7.37, 13.359], [3.329, 9.028, 7.978], [9.567, 7.525, 5.271], [6.842, 2.643, 7.048], [7.974, 3.438, 10.983], [9.416, 10.337, 13.958], [1.072, 0.638, 12.34], [10.178, 10.265, 12.535], [4.408, 4.405, 10.871], [0.08, 8.701, 12.328], [6.524, 6.066, 10.852], [1.049, 4.516, 11.987], [0.054, 4.748, 15.584], [10.354, 9.5, 16.235], [10.434, 3.65, 23.748], [3.536, 9.339, 17.79], [5.325, 0.097, 18.048], [10.432, 10.34, 22.223], [5.182, 9.222, 21.936], [6.921, 7.924, 19.826], [5.155, 6.87, 19.568], [5.182, 6.5, 21.736], [5.183, 3.971, 21.926], [6.93, 3.651, 23.746], [3.484, 0.454, 20.071], [8.682, 9.226, 21.93], [5.349, 1.299, 19.615], [6.932, 5.089, 22.217], [10.435, 6.456, 23.688], [10.43, 1.207, 23.7], [7.095, 2.516, 19.499], [1.681, 9.221, 21.931], [10.389, 5.356, 20.13], [3.44, 7.914, 19.783], [1.681, 7.748, 23.32], [6.174, 6.632, 15.617], [3.333, 4.375, 18.218], [8.683, 3.976, 21.934], [0.796, 2.166, 15.049], [1.819, 0.14, 18.074], [8.73, 5.097, 18.158], [6.985, 9.24, 18.201], [5.19, 1.25, 21.739], [8.682, 6.503, 21.734], [3.429, 8.896, 23.75], [6.944, 0.054, 20.07], [1.91, 2.941, 18.544], [10.342, 7.819, 19.468], [6.669, 4.094, 18.324], [1.682, 2.502, 23.325], [8.607, 6.663, 19.534], [5.182, 7.75, 23.323], [7.126, 3.878, 16.425], [3.708, 9.846, 15.872], [10.434, 5.087, 22.217], [3.433, 6.454, 23.692], [1.687, 6.498, 21.734], [10.43, 8.898, 23.747], [3.432, 10.335, 22.222], [0.211, 9.385, 18.127], [6.932, 6.457, 23.691], [6.933, 8.899, 23.749], [8.683, 1.255, 21.739], [1.637, 1.329, 19.686], [1.684, 3.968, 21.93], [4.724, 4.688, 14.327], [3.434, 3.648, 23.747], [3.433, 5.086, 22.217], [8.681, 7.753, 23.319], [5.184, 2.503, 23.321], [3.435, 1.206, 23.691], [8.809, 1.345, 19.547], [1.678, 1.248, 21.742], [8.165, 7.564, 17.683], [1.856, 8.107, 17.875], [6.932, 10.341, 22.224], [10.481, 3.927, 18.642], [0.071, 0.05, 20.052], [6.879, 5.359, 20.018], [8.683, 2.502, 23.326], [2.686, 3.858, 16.086], [9.321, 2.429, 17.878], [6.937, 1.208, 23.699], [8.782, 10.193, 18.385], [4.774, 2.964, 18.572], [1.668, 6.833, 19.534], [4.701, 6.284, 14.821], [8.864, 7.805, 14.964], [10.427, 2.599, 20.131], [1.52, 5.394, 18.099], [5.33, 1.454, 15.227], [3.374, 5.298, 20.016], [1.956, 4.183, 13.367], [7.742, 10.113, 15.996], [7.381, 1.857, 15.459], [3.381, 6.523, 15.842], [1.339, 3.737, 15.022], [5.194, 8.113, 17.891], [5.103, 5.448, 18.026], [8.368, 6.084, 16.058]]}, "structure_after_r2SCAN": {"cell_angstrom": [10.5, 10.5, 29.0], "elements": "O O O O O O Si Si O Si Si O Si Si O O O Si O O O O O Si O Si O O O O O O Si O O Si Si Si O Si O O O O Si O O O Si O O Si Si Si O Si O O O Si O Si O O O Si O O O Si O O O Hf O Hf O O Hf O O O O O Hf Hf O O O O O O Hf O Hf O O O O Hf O O O O O O Hf Hf Hf Hf O O Hf O O O Hf Hf O O O Hf O O O Hf Hf Hf O Hf O O O Hf Hf O O Hf O O O O O Hf Tc O O O O O O O Y O Tc O O Y", "tags": "01001011010111000000111110000110010111011001010100001110001000111111111121122112221212221211211211112221111212112222212221212222212112111211211111111111111111", "positions_angstrom": [[6.141, 8.973, 7.545], [9.146, 7.034, 11.023], [9.391, 1.949, 9.305], [10.166, 5.298, 6.499], [1.013, 7.71, 10.041], [6.963, 2.756, 8.658], [8.333, 3.201, 9.429], [9.515, 9.536, 15.196], [1.742, 6.793, 5.727], [4.241, 8.727, 10.71], [8.683, 5.002, 7.105], [9.193, 0.356, 11.397], [8.676, 3.77, 12.425], [2.88, 0.62, 12.066], [5.403, 3.307, 6.7], [3.148, 7.397, 7.904], [1.824, 9.548, 8.228], [3.17, 6.574, 6.499], [3.683, 3.306, 8.678], [4.172, 9.455, 9.294], [5.655, 9.081, 11.398], [8.364, 2.797, 13.608], [7.329, 7.762, 12.79], [3.407, 3.33, 10.306], [4.224, 7.085, 10.52], [0.199, 6.823, 6.249], [8.494, 9.266, 6.821], [4.538, 7.1, 5.771], [6.724, 8.22, 5.25], [3.358, 1.852, 11.026], [10.29, 3.807, 12.122], [7.877, 6.436, 6.884], [0.592, 8.653, 8.815], [1.969, 4.064, 10.638], [10.077, 9.801, 9.298], [9.054, 0.42, 9.785], [0.181, 7.444, 11.397], [6.034, 8.705, 12.907], [7.638, 0.006, 9.059], [7.819, 6.554, 11.817], [3.129, 9.563, 11.564], [3.407, 5.007, 6.751], [8.854, 4.558, 8.678], [0.937, 6.176, 12.08], [5.357, 8.448, 6.188], [8.226, 5.319, 12.794], [4.016, 9.436, 6.53], [3.69, 0.788, 13.455], [8.147, 7.855, 6.039], [7.968, 3.675, 6.42], [6.979, 1.038, 6.712], [7.304, 10.127, 7.533], [4.864, 0.466, 14.595], [5.167, 5.763, 10.185], [5.997, 9.964, 13.853], [4.506, 4.257, 7.666], [0.11, 7.644, 7.651], [5.345, 5.358, 8.58], [4.854, 7.639, 13.536], [3.329, 9.028, 7.978], [9.567, 7.525, 5.271], [6.842, 2.643, 7.048], [7.995, 3.45, 10.977], [9.734, 10.546, 13.901], [1.254, 0.721, 12.231], [10.365, 10.368, 12.445], [4.516, 4.419, 10.869], [0.216, 8.789, 12.254], [6.629, 6.112, 10.802], [1.163, 4.585, 11.926], [0.638, 4.814, 15.668], [10.885, 9.625, 16.052], [11.232, 4.127, 23.553], [4.252, 9.862, 17.846], [6.229, 0.701, 17.755], [11.231, 10.818, 22.028], [5.981, 9.699, 21.74], [7.726, 8.381, 19.671], [5.948, 7.362, 19.423], [5.98, 6.977, 21.541], [5.982, 4.448, 21.731], [7.729, 4.128, 23.551], [4.278, 0.818, 19.743], [9.481, 9.703, 21.735], [6.154, 1.777, 19.409], [7.731, 5.566, 22.021], [11.233, 6.934, 23.493], [11.229, 1.684, 23.505], [7.887, 2.97, 19.359], [2.48, 9.698, 21.736], [11.198, 5.847, 19.931], [4.201, 8.408, 19.637], [2.48, 8.225, 23.125], [6.77, 6.667, 15.372], [4.12, 4.911, 18.002], [9.482, 4.452, 21.739], [1.063, 2.17, 14.987], [2.476, 0.668, 17.837], [9.474, 5.481, 18.024], [7.736, 9.695, 18.008], [5.988, 1.726, 21.544], [9.481, 6.98, 21.538], [4.228, 9.374, 23.555], [7.718, 0.513, 19.882], [2.738, 3.462, 18.428], [11.08, 8.294, 19.245], [7.428, 4.539, 18.232], [2.481, 2.978, 23.13], [9.368, 7.114, 19.354], [5.98, 8.227, 23.128], [7.782, 4.176, 16.319], [4.276, 10.164, 15.857], [11.233, 5.564, 22.022], [4.231, 6.931, 23.497], [2.485, 6.975, 21.539], [11.229, 9.375, 23.552], [4.231, 10.812, 22.027], [0.929, 9.839, 17.905], [7.73, 6.934, 23.496], [7.731, 9.376, 23.554], [9.482, 1.732, 21.544], [2.395, 1.809, 19.484], [2.483, 4.445, 21.735], [5.363, 4.859, 13.858], [4.232, 4.125, 23.552], [4.232, 5.564, 22.022], [9.48, 8.23, 23.123], [5.982, 2.98, 23.126], [4.233, 1.683, 23.496], [9.603, 1.796, 19.37], [2.477, 1.725, 21.547], [8.838, 7.903, 17.489], [2.627, 8.616, 17.753], [7.731, 10.818, 22.029], [11.281, 4.391, 18.472], [0.839, 0.514, 19.864], [7.675, 5.824, 19.876], [9.481, 2.98, 23.13], [3.196, 3.668, 15.827], [10.172, 2.854, 17.731], [7.735, 1.685, 23.504], [9.544, 10.675, 18.165], [5.544, 3.469, 18.427], [2.42, 7.302, 19.36], [5.266, 6.304, 14.69], [9.308, 8.004, 14.737], [11.227, 3.073, 19.971], [2.288, 5.883, 17.892], [5.669, 1.789, 14.955], [4.15, 5.8, 19.793], [2.12, 4.204, 13.254], [8.232, 10.256, 15.948], [7.675, 2.057, 15.468], [4.135, 6.114, 15.957], [1.746, 3.688, 14.957], [5.927, 8.657, 17.794], [5.944, 5.951, 17.909], [9.017, 6.325, 15.953]]}, "run_times": ["melt and quench of 2 cells with the learned potential PET-MAD, 64 runs (158 atoms): 2,080 to 5,128 s each on 4 vCPUs (AMD EPYC, Intel Xeon).", "r²SCAN relaxation, 128 runs (158 atoms): 125 to 677 s each on 16 vCPUs (AMD EPYC, Intel Xeon).", "HSE06 single point, 3 runs (158 atoms): 720 to 1,061 s each on 16 vCPUs (AMD EPYC)."]}